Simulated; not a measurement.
{"formula": "NaSrGaP2", "space_group": "C2/m", "property": "band gap", "method": {"name": "HSE06, without phonons or spin–orbit coupling, but for the values that name the coupling", "program": "dft", "known_error": "In our tests on 150 semiconductors to which it gave 1 to 4 eV, HSE06 missed the measured gap by 0.3 eV on average, and was up to about 1 eV too narrow in ionic ones."}, "structure": {"cell": {"a": 15.04, "b": 4.105, "c": 10.315, "beta": 129.89}, "sites": [["Na", "4i", 0.1479, 0, 0.3976], ["Sr", "4i", 0.2873, 0, 0.8635], ["Ga", "4i", 0.4572, 0, 0.3173], ["P", "4i", 0.0835, 0, 0.8527], ["P", "4i", 0.3476, 0, 0.4149]], "relaxed_in": "r²SCAN+rVV10", "starting_structure": "a calculated one from the Alexandria database"}, "values": {"band_gap_eV": 1.2, "gap_type": "direct", "valence_top_at": "Γ", "conduction_bottom_at": "Γ", "least_direct_gap_eV": 1.2, "band_gap_with_spin_orbit_eV": 1.2}, "ground_state": {"method": "r²SCAN+rVV10", "program": "dft", "energy_above_hull_meV_per_atom": 89, "band_gap_eV": 0.82, "magnetic_order": "none"}, "notes_on_the_results": {"notes": ["Spin–orbit coupling doesn't change the gap in r²SCAN on this structure, and so is taken not to change HSE06's."]}, "run_times": {"this_property": ["HSE06 single point with band energies (10 atoms, 81 k-points, bands at 3 k-points): 30 s on 16 vCPUs (Intel Xeon).", "r²SCAN single point, 2 runs (10 atoms): 6 s (40 k-points) and 14 s (160 k-points) on 4 vCPUs (Intel Xeon).", "r²SCAN single point with band energies (10 atoms, 96 k-points, bands at 168 k-points): 12 s on 16 vCPUs (Intel Xeon).", "r²SCAN single point with band energies (10 atoms, 96 k-points, bands at 5 k-points): 12 s on 4 vCPUs (Intel Xeon).", "r²SCAN+SOC single point with band energies (10 atoms, 81 k-points, with a search for the band edges over many further k-points): 10 s on 16 vCPUs (AMD EPYC).", "Together these used 16 vCPU-minutes.", "Of these, the runs added for a study of the band edges with spin–orbit coupling (methods run: r²SCAN, r²SCAN+SOC) used 8.0 vCPU-minutes.", "A calculation may also rest on runs that weren't added for it."]}}